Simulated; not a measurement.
{"formula": "Sn4SbTe2S", "space_group": "P2/m", "property": "electric field gradients and quadrupole couplings", "method": {"name": "r²SCAN+rVV10", "program": "dft", "known_error": "In our tests on 74 crystals, 83 quadrupole couplings of various elements lay typically 10% from the measured ones, and within 25% four times in five, though small ones can be far off."}, "notes": ["The gradients are for atoms at rest. Vzz is the tensor's principal value of largest size. A coupling is the size of eQVzz/h, for the isotope's tabulated quadrupole moment Q (Stone, IAEA, INDC(NDS)-0833, 2021). A site's number counts its element's sites in the structure's order.", "Spin–orbit coupling is left out, which can move the gradients at and beside Sn, Sb and Te. In our tests it moved some heavy elements' by next to nothing, and Bi's in Bi₂Se₃ by over half."], "caution": "Some of these results are doubtful; see the notes after them.", "structure": {"cell": {"a": 7.465, "b": 4.309, "c": 7.567, "beta": 109.56}, "sites": [["Sn", "2m", 0.2651, 0, 0.7713], ["Sn", "2n", 0.2502, 0.5, 0.2337], ["Sb", "1a", 0, 0, 0], ["Te", "1f", 0, 0.5, 0.5], ["Te", "1g", 0.5, 0, 0.5], ["S", "1e", 0.5, 0.5, 0]], "relaxed_in": "r²SCAN+rVV10", "starting_structure": "a calculated one from the Alexandria database"}, "values": {"sites": {"Sn1": {"Vzz_1e21_V_per_m2": -11.8, "asymmetry": 0.04}, "Sn2": {"Vzz_1e21_V_per_m2": 12.2, "asymmetry": 0.13}, "Sb": {"Vzz_1e21_V_per_m2": 4.63, "asymmetry": 0.43, "Vzz_axis": "at 52° to its shortest bond (to Sn)", "isotope": "121Sb", "quadrupole_coupling_size_MHz": 60.8, "highest_NQR_line_MHz": 17.7}, "Te1": {"Vzz_1e21_V_per_m2": 5.73, "asymmetry": 0.9}, "Te2": {"Vzz_1e21_V_per_m2": 7.95, "asymmetry": 0.93}, "S": {"Vzz_1e21_V_per_m2": 1.33, "asymmetry": 0.72, "isotope": "33S", "quadrupole_coupling_size_MHz": 2.23, "highest_NQR_line_MHz": 1.21}}}, "ground_state": {"method": "r²SCAN+rVV10", "program": "dft", "energy_above_hull_meV_per_atom": 68, "magnetic_order": "none"}, "notes_on_the_results": {"notes": ["At Sb, a coarser mesh of k-points changes the gradient by 8%.", "By Löwdin's projections, Sb's p orbital along the axis of Vzz holds 1.13 electrons, and the two across it 1.17 each on average. These counts move charge from anions to cations, so they compare only between sites with like neighbours, and to about 0.03 electron. In our tests an imbalance of under 0.2 electron followed the gradient poorly.", "At Sn1, Sn2, Te1, Te2 and S, a coarser mesh of k-points may change the gradient by up to a quarter, or by 0.04 × 10²¹ V/m² where it is small.", "Where the asymmetry is near 1, Vzz's sign and axis say little."]}, "run_times": {"this_property": ["r²SCAN+rVV10 single point with electric field gradients, 2 runs (8 atoms): 18 s (864 k-points) and 30 s (1,760 k-points) on 16 vCPUs (AMD EPYC).", "r²SCAN+rVV10 single point (8 atoms, 384 k-points): 14 s on 16 vCPUs (AMD EPYC).", "Together these used 17 vCPU-minutes."]}}